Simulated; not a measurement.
{"material": "amorphous Zn₀.₉Hf₀.₁O₁.₁ on 4H-SiC", "family": "amorphous insulators on GaN and silicon carbide", "design": {"channel": "4H-SiC", "host": "Zn", "guest": "Hf", "share": 0.1, "nitrogen": 0}, "what": "one periodic stack of amorphous Zn₀.₉Hf₀.₁O₁.₁ and 4H-SiC(0001), with two interfaces", "formula": "Hf6Zn54C120H24O78Si120", "method": "Quenched from the melt with the learned potential PET-MAD, and partly relaxed in r²SCAN with the channel's inner planes held. The barriers use this stack's line-up, HSE06 edges for the channel, and dielectric-dependent PBE0 edges for the vibrating glass. The channel is two mirrored halves, whose backs are capped with hydrogen and face each other across a gap.", "check_against_measurements": {"summary": "Barriers for holes were compared with 18 photoemission values from three groups, mostly of simple oxides on GaN. A change of insulator within one group's values was 0.63 eV off, against 1.03 eV for predicting no change, but among the metal oxides alone it was hardly better than predicting no change. Barriers for electrons failed the same check (1.6 eV off, no better than no change), and oxynitrides, the interface's own dipole and the other properties are unchecked.", "properties": {"barrier for holes": {"bar": "missed, with an error in a change of 0.63 eV, where 0.5 was allowed and predicting no change gives 1.03", "least_change_taken_as_resolved": "0.65 eV"}}, "failed": {"barrier for electrons": "an error in a change of 1.63 eV, against a bar of 0.50 and 1.60 for predicting no change"}}, "known_limit": "Against 12 measured cases on GaN and SiC, ten of this method's conduction edges were within about 0.8 eV, as often high as low. MgO's was about 3 eV too low, and that of an oxide of Al and Ti 1.5 eV too high. So a change in the barrier for electrons between insulators was no better than predicting none.", "caveats": ["By our own rule, a cell is partly crystallised if its cations' strongest Bragg peak is over half a perfect crystal's. Glassy ones have 0.15 to 0.4 of it, and some lie between.", "The hybrid's gaps of these glasses can miss those of real films by about 2 eV either way. Silica's is 9.9 eV against a measured 8.9 (Afanas'ev and Stesmans, 2000), and MgO's barriers on GaN are 2.3 eV for holes and 0.1 for electrons, against a measured 1.2 and 2.8 (Supardan and colleagues, 2019)."], "quench_ps": 15.0, "partly_crystallised": false, "strongest_bragg_peak_of_the_cations": 0.281, "barriers_ev": {"electrons": -1.573, "holes": 1.815}, "r2scan_gap_at_one_k_point_ev": 1.294, "largest_force_left_ev_angstrom": 0.099, "structure_from_learned_potential": {"lattice_angstrom": [[9.228, 5.328, 0.0], [-9.228, 5.328, 0.0], [0.0, 0.0, 47.471]], "sites_fractional": [["Si", 0.0029, 0.507, 0.5769], ["Si", 0.169, 0.8394, 0.5773], ["Si", 0.0007, 0.0039, 0.5775], ["Si", 0.1675, 0.3394, 0.5774], ["Si", 0.3356, 0.6743, 0.5771], ["Si", 0.3333, 0.1722, 0.5772], ["Si", 0.5014, 0.505, 0.5769], ["Si", 0.6691, 0.838, 0.5765], ["Si", 0.5018, 0.0072, 0.577], ["Si", 0.6694, 0.338, 0.5779], ["Si", 0.8335, 0.6711, 0.5778], ["Si", 0.8311, 0.1669, 0.578], ["C", 0.1686, 0.6723, 0.5639], ["C", 0.3343, 0.0054, 0.564], ["C", 0.1665, 0.1712, 0.5642], ["C", 0.3345, 0.5056, 0.564], ["C", 0.5026, 0.8396, 0.564], ["C", 0.5023, 0.3375, 0.5644], ["C", 0.6679, 0.6703, 0.5638], ["C", 0.8349, 0.0039, 0.5639], ["C", 0.668, 0.1716, 0.564], ["C", 0.8345, 0.5047, 0.5645], ["C", 0.0009, 0.8367, 0.5644], ["C", 0.999, 0.3363, 0.5648], ["Si", 0.1669, 0.6675, 0.5242], ["Si", 0.3334, 0.0009, 0.5243], ["Si", 0.1664, 0.1673, 0.5244], ["Si", 0.3334, 0.5009, 0.5243], ["Si", 0.5004, 0.8344, 0.5242], ["Si", 0.5005, 0.3338, 0.5244], ["Si", 0.6669, 0.6671, 0.5242], ["Si", 0.8337, 0.0008, 0.5243], ["Si", 0.6668, 0.1675, 0.5244], ["Si", 0.8333, 0.5007, 0.5245], ["Si", 0.0001, 0.8337, 0.5245], ["Si", 0.9996, 0.3336, 0.5246], ["C", 0.1667, 0.5, 0.5111], ["C", 0.3333, 0.8333, 0.5111], ["C", 0.1667, 1.0, 0.5111], ["C", 0.3333, 0.3333, 0.5111], ["C", 0.5, 0.6667, 0.5111], ["C", 0.5, 0.1667, 0.5111], ["C", 0.6667, 0.5, 0.5111], ["C", 0.8333, 0.8333, 0.5111], ["C", 0.6667, 1.0, 0.5111], ["C", 0.8333, 0.3333, 0.5111], ["C", 0.0, 0.6667, 0.5111], ["C", 0.0, 0.1667, 0.5111], ["Si", 0.1667, 0.5, 0.4712], ["Si", 0.3333, 0.8333, 0.4712], ["Si", 0.1667, 1.0, 0.4712], ["Si", 0.3333, 0.3333, 0.4712], ["Si", 0.5, 0.6667, 0.4712], ["Si", 0.5, 0.1667, 0.4712], ["Si", 0.6667, 0.5, 0.4712], ["Si", 0.8333, 0.8333, 0.4712], ["Si", 0.6667, 1.0, 0.4712], ["Si", 0.8333, 0.3333, 0.4712], ["Si", 0.0, 0.6667, 0.4712], ["Si", 0.0, 0.1667, 0.4712], ["C", 0.1667, 0.6667, 0.4579], ["C", 0.3333, 0.0, 0.4579], ["C", 0.1667, 0.1667, 0.4579], ["C", 0.3333, 0.5, 0.4579], ["C", 0.5, 0.8333, 0.4579], ["C", 0.5, 0.3333, 0.4579], ["C", 0.6667, 0.6667, 0.4579], ["C", 0.8333, 0.0, 0.4579], ["C", 0.6667, 0.1667, 0.4579], ["C", 0.8333, 0.5, 0.4579], ["C", 0.0, 0.8333, 0.4579], ["C", 0.0, 0.3333, 0.4579], ["Si", 0.1667, 0.6667, 0.4182], ["Si", 0.3333, 0.0, 0.4182], ["Si", 0.1667, 0.1667, 0.4182], ["Si", 0.3333, 0.5, 0.4182], ["Si", 0.5, 0.8333, 0.4182], ["Si", 0.5, 0.3333, 0.4182], ["Si", 0.6667, 0.6667, 0.4182], ["Si", 0.8333, 0.0, 0.4182], ["Si", 0.6667, 0.1667, 0.4182], ["Si", 0.8333, 0.5, 0.4182], ["Si", 0.0, 0.8333, 0.4182], ["Si", 0.0, 0.3333, 0.4182], ["C", 1.0, 0.5, 0.405], ["C", 0.1667, 0.8333, 0.405], ["C", 0.0, 0.0, 0.405], ["C", 0.1667, 0.3333, 0.405], ["C", 0.3333, 0.6667, 0.405], ["C", 0.3333, 0.1667, 0.405], ["C", 0.5, 0.5, 0.405], ["C", 0.6667, 0.8333, 0.405], ["C", 0.5, 1.0, 0.405], ["C", 0.6667, 0.3333, 0.405], ["C", 0.8333, 0.6667, 0.405], ["C", 0.8333, 0.1667, 0.405], ["Si", 1.0, 0.5, 0.3651], ["Si", 0.1667, 0.8333, 0.3651], ["Si", 0.0, 0.0, 0.3651], ["Si", 0.1667, 0.3333, 0.3651], ["Si", 0.3333, 0.6667, 0.3651], ["Si", 0.3333, 0.1667, 0.3651], ["Si", 0.5, 0.5, 0.3651], ["Si", 0.6667, 0.8333, 0.3651], ["Si", 0.5, 1.0, 0.3651], ["Si", 0.6667, 0.3333, 0.3651], ["Si", 0.8333, 0.6667, 0.3651], ["Si", 0.8333, 0.1667, 0.3651], ["C", 0.1667, 0.6667, 0.3518], ["C", 0.3333, 0.0, 0.3518], ["C", 0.1667, 0.1667, 0.3518], ["C", 0.3333, 0.5, 0.3518], ["C", 0.5, 0.8333, 0.3518], ["C", 0.5, 0.3333, 0.3518], ["C", 0.6667, 0.6667, 0.3518], ["C", 0.8333, 0.0, 0.3518], ["C", 0.6667, 0.1667, 0.3518], ["C", 0.8333, 0.5, 0.3518], ["C", 0.0, 0.8333, 0.3518], ["C", 0.0, 0.3333, 0.3518], ["H", 0.1667, 0.6667, 0.3293], ["H", 0.3333, 0.0, 0.3293], ["H", 0.1667, 0.1667, 0.3293], ["H", 0.3333, 0.5, 0.3293], ["H", 0.5, 0.8333, 0.3293], ["H", 0.5, 0.3333, 0.3293], ["H", 0.6667, 0.6667, 0.3293], ["H", 0.8333, 0.0, 0.3293], ["H", 0.6667, 0.1667, 0.3293], ["H", 0.8333, 0.5, 0.3293], ["H", 0.0, 0.8333, 0.3293], ["H", 0.0, 0.3333, 0.3293], ["Si", 0.9973, 0.4995, 0.001], ["Si", 0.1671, 0.8355, 0.9996], ["Si", 0.0019, 0.0052, 0.9997], ["Si", 0.1692, 0.3386, 0.0005], ["Si", 0.3336, 0.6712, 0.0007], ["Si", 0.333, 0.1692, 0.9998], ["Si", 0.5008, 0.5054, 0.9995], ["Si", 0.6693, 0.8374, 0.9998], ["Si", 0.5018, 0.0046, 0.9987], ["Si", 0.6652, 0.3368, 0.999], ["Si", 0.8362, 0.6713, 0.9982], ["Si", 0.8329, 0.1696, 0.9997], ["C", 0.1655, 0.6685, 0.0134], ["C", 0.3339, 0.0019, 0.0127], ["C", 0.1677, 0.1704, 0.0131], ["C", 0.335, 0.5046, 0.0135], ["C", 0.5019, 0.8379, 0.0126], ["C", 0.4995, 0.3372, 0.0127], ["C", 0.6693, 0.6699, 0.0125], ["C", 0.8344, 0.0036, 0.0131], ["C", 0.667, 0.1706, 0.0126], ["C", 0.8318, 0.5032, 0.0125], ["C", 0.0009, 0.8369, 0.0125], ["C", 0.0, 0.3344, 0.0136], ["Si", 0.1665, 0.6671, 0.0531], ["Si", 0.3335, 0.0002, 0.0527], ["Si", 0.1668, 0.1672, 0.0529], ["Si", 0.3338, 0.5007, 0.0531], ["Si", 0.5005, 0.8344, 0.0527], ["Si", 0.5, 0.3341, 0.0527], ["Si", 0.6674, 0.6671, 0.0526], ["Si", 0.8334, 0.0006, 0.0529], ["Si", 0.6666, 0.1673, 0.0526], ["Si", 0.8327, 0.5007, 0.0527], ["Si", 0.9999, 0.8338, 0.0526], ["Si", 0.9998, 0.3332, 0.0531], ["C", 0.1667, 0.5, 0.0662], ["C", 0.3333, 0.8333, 0.0662], ["C", 0.1667, 1.0, 0.0662], ["C", 0.3333, 0.3333, 0.0662], ["C", 0.5, 0.6667, 0.0662], ["C", 0.5, 0.1667, 0.0662], ["C", 0.6667, 0.5, 0.0662], ["C", 0.8333, 0.8333, 0.0662], ["C", 0.6667, 1.0, 0.0662], ["C", 0.8333, 0.3333, 0.0662], ["C", 0.0, 0.6667, 0.0662], ["C", 0.0, 0.1667, 0.0662], ["Si", 0.1667, 0.5, 0.1061], ["Si", 0.3333, 0.8333, 0.1061], ["Si", 0.1667, 1.0, 0.1061], ["Si", 0.3333, 0.3333, 0.1061], ["Si", 0.5, 0.6667, 0.1061], ["Si", 0.5, 0.1667, 0.1061], ["Si", 0.6667, 0.5, 0.1061], ["Si", 0.8333, 0.8333, 0.1061], ["Si", 0.6667, 1.0, 0.1061], ["Si", 0.8333, 0.3333, 0.1061], ["Si", 0.0, 0.6667, 0.1061], ["Si", 0.0, 0.1667, 0.1061], ["C", 0.1667, 0.6667, 0.1194], ["C", 0.3333, 0.0, 0.1194], ["C", 0.1667, 0.1667, 0.1194], ["C", 0.3333, 0.5, 0.1194], ["C", 0.5, 0.8333, 0.1194], ["C", 0.5, 0.3333, 0.1194], ["C", 0.6667, 0.6667, 0.1194], ["C", 0.8333, 0.0, 0.1194], ["C", 0.6667, 0.1667, 0.1194], ["C", 0.8333, 0.5, 0.1194], ["C", 0.0, 0.8333, 0.1194], ["C", 0.0, 0.3333, 0.1194], ["Si", 0.1667, 0.6667, 0.1591], ["Si", 0.3333, 0.0, 0.1591], ["Si", 0.1667, 0.1667, 0.1591], ["Si", 0.3333, 0.5, 0.1591], ["Si", 0.5, 0.8333, 0.1591], ["Si", 0.5, 0.3333, 0.1591], ["Si", 0.6667, 0.6667, 0.1591], ["Si", 0.8333, 0.0, 0.1591], ["Si", 0.6667, 0.1667, 0.1591], ["Si", 0.8333, 0.5, 0.1591], ["Si", 0.0, 0.8333, 0.1591], ["Si", 0.0, 0.3333, 0.1591], ["C", 1.0, 0.5, 0.1723], ["C", 0.1667, 0.8333, 0.1723], ["C", 0.0, 0.0, 0.1723], ["C", 0.1667, 0.3333, 0.1723], ["C", 0.3333, 0.6667, 0.1723], ["C", 0.3333, 0.1667, 0.1723], ["C", 0.5, 0.5, 0.1723], ["C", 0.6667, 0.8333, 0.1723], ["C", 0.5, 1.0, 0.1723], ["C", 0.6667, 0.3333, 0.1723], ["C", 0.8333, 0.6667, 0.1723], ["C", 0.8333, 0.1667, 0.1723], ["Si", 1.0, 0.5, 0.2122], ["Si", 0.1667, 0.8333, 0.2122], ["Si", 0.0, 0.0, 0.2122], ["Si", 0.1667, 0.3333, 0.2122], ["Si", 0.3333, 0.6667, 0.2122], ["Si", 0.3333, 0.1667, 0.2122], ["Si", 0.5, 0.5, 0.2122], ["Si", 0.6667, 0.8333, 0.2122], ["Si", 0.5, 1.0, 0.2122], ["Si", 0.6667, 0.3333, 0.2122], ["Si", 0.8333, 0.6667, 0.2122], ["Si", 0.8333, 0.1667, 0.2122], ["C", 0.1667, 0.6667, 0.2254], ["C", 0.3333, 0.0, 0.2254], ["C", 0.1667, 0.1667, 0.2254], ["C", 0.3333, 0.5, 0.2254], ["C", 0.5, 0.8333, 0.2254], ["C", 0.5, 0.3333, 0.2254], ["C", 0.6667, 0.6667, 0.2254], ["C", 0.8333, 0.0, 0.2254], ["C", 0.6667, 0.1667, 0.2254], ["C", 0.8333, 0.5, 0.2254], ["C", 0.0, 0.8333, 0.2254], ["C", 0.0, 0.3333, 0.2254], ["H", 0.1667, 0.6667, 0.248], ["H", 0.3333, 0.0, 0.248], ["H", 0.1667, 0.1667, 0.248], ["H", 0.3333, 0.5, 0.248], ["H", 0.5, 0.8333, 0.248], ["H", 0.5, 0.3333, 0.248], ["H", 0.6667, 0.6667, 0.248], ["H", 0.8333, 0.0, 0.248], ["H", 0.6667, 0.1667, 0.248], ["H", 0.8333, 0.5, 0.248], ["H", 0.0, 0.8333, 0.248], ["H", 0.0, 0.3333, 0.248], ["O", 0.1685, 0.8343, 0.9647], ["Zn", 0.4197, 0.0805, 0.7615], ["Hf", 0.1706, 0.1559, 0.7822], ["Zn", 0.4946, 0.5861, 0.6891], ["O", 0.4221, 0.2849, 0.9088], ["Zn", 0.7852, 0.7803, 0.8795], ["Zn", 0.6048, 0.479, 0.8463], ["O", 0.4244, 0.8934, 0.7704], ["O", 0.6117, 0.6651, 0.8589], ["Zn", 0.7131, 0.9122, 0.7022], ["Zn", 0.0118, 0.1944, 0.672], ["Zn", 0.0059, 0.7895, 0.7885], ["O", 0.1378, 0.1022, 0.8697], ["Hf", 0.331, 0.3472, 0.6387], ["O", 0.6628, 0.6807, 0.6605], ["Zn", 0.16, 0.5037, 0.6405], ["Zn", 0.8549, 0.9527, 0.7923], ["O", 0.1561, 0.7939, 0.829], ["O", 0.5477, 0.0946, 0.8492], ["O", 0.043, 0.9782, 0.8078], ["O", 0.4569, 0.7219, 0.9103], ["O", 0.3297, 0.1811, 0.6116], ["O", 0.3476, 0.9725, 0.9063], ["O", 0.1289, 0.6095, 0.9168], ["O", 0.6298, 0.1976, 0.7816], ["O", 0.5008, 0.5112, 0.9646], ["Zn", 0.6886, 0.0425, 0.8392], ["Zn", 0.5281, 0.1911, 0.6402], ["O", 0.6667, 0.1846, 0.6705], ["O", 0.8746, 0.3784, 0.7295], ["Zn", 0.8422, 0.8494, 0.945], ["Zn", 0.2679, 0.2631, 0.8456], ["O", 0.1692, 0.3445, 0.9659], ["O", 0.3505, 0.1501, 0.7929], ["O", 0.5162, 0.8615, 0.6583], ["O", 0.6761, 0.838, 0.611], ["O", 0.8518, 0.6831, 0.9629], ["Zn", 0.1058, 0.4481, 0.8919], ["Zn", 0.9075, 0.7166, 0.6911], ["O", 0.0639, 0.2641, 0.9105], ["O", 0.3855, 0.3937, 0.7053], ["Zn", 0.5542, 0.7194, 0.8211], ["O", 0.1866, 0.1823, 0.6626], ["O", 0.3342, 0.1687, 0.9652], ["Zn", 0.1013, 0.9377, 0.8455], ["O", 0.0408, 0.2125, 0.7127], ["Zn", 0.5029, 0.6842, 0.947], ["O", 0.6621, 0.2183, 0.9049], ["O", 0.999, 0.8415, 0.6572], ["O", 0.5576, 0.7257, 0.7203], ["O", 0.6632, 0.4985, 0.7491], ["O", 0.8193, 0.16, 0.6123], ["Zn", 0.188, 0.4735, 0.8344], ["O", 0.1713, 0.0356, 0.7472], ["O", 0.1263, 0.7325, 0.7683], ["O", 0.8418, 0.5359, 0.6666], ["O", 0.1775, 0.8455, 0.612], ["Zn", 0.5035, 0.6906, 0.6349], ["Zn", 0.6989, 0.3333, 0.7501], ["O", 0.8283, 0.0041, 0.6658], ["O", 0.1948, 0.3122, 0.8133], ["O", 0.1774, 0.3514, 0.6118], ["O", 0.3605, 0.8844, 0.7126], ["Zn", 0.8525, 0.3381, 0.631], ["O", 0.0066, 0.5148, 0.6116], ["O", 0.8316, 0.1709, 0.9649], ["Zn", 0.6348, 0.0177, 0.7723], ["Zn", 0.5098, 0.1863, 0.8171], ["O", 0.2718, 0.4328, 0.871], ["Zn", 0.2166, 0.3929, 0.7228], ["O", 0.5042, 0.0148, 0.964], ["Zn", 0.0019, 0.1788, 0.9475], ["Zn", 0.8901, 0.2037, 0.7381], ["Zn", 0.712, 0.5701, 0.7882], ["Zn", 0.0119, 0.6602, 0.9462], ["O", 0.9944, 0.9954, 0.6119], ["O", 0.3446, 0.524, 0.6577], ["Zn", 0.8401, 0.373, 0.6871], ["Zn", 0.7168, 0.7063, 0.739], ["Zn", 0.6877, 0.0431, 0.6448], ["O", 0.8307, 0.6751, 0.6126], ["O", 0.9355, 0.764, 0.8623], ["O", 0.6722, 0.9226, 0.8081], ["O", 0.2238, 0.5763, 0.7276], ["Hf", 0.3482, 0.8636, 0.641], ["O", 0.333, 0.6708, 0.9662], ["O", 0.8164, 0.7749, 0.7744], ["O", 0.9639, 0.1161, 0.7663], ["O", 0.4999, 0.5061, 0.6114], ["O", 0.6563, 0.3341, 0.9643], ["O", 0.0475, 0.7069, 0.7138], ["O", 0.7636, 0.45, 0.8584], ["Zn", 0.4635, 0.3703, 0.7403], ["O", 0.3398, 0.6904, 0.6115], ["O", 0.4899, 0.1992, 0.7256], ["Zn", 0.2403, 0.2639, 0.901], ["Zn", 0.1934, 0.874, 0.7353], ["O", 0.8505, 0.1581, 0.8614], ["Zn", 0.4115, 0.7658, 0.7379], ["O", 0.6793, 0.3416, 0.6129], ["Hf", 0.9608, 0.6134, 0.843], ["O", 0.994, 0.4954, 0.9667], ["O", 0.4992, 0.0138, 0.6116], ["Zn", 0.6777, 0.1806, 0.9446], ["O", 0.1787, 0.6846, 0.6574], ["Hf", 0.479, 0.1572, 0.8853], ["Zn", 0.2729, 0.7743, 0.7989], ["O", 0.8801, 0.585, 0.8053], ["Zn", 0.6793, 0.5126, 0.6426], ["O", 0.6731, 0.8344, 0.9653], ["Zn", 0.9999, 0.6694, 0.6379], ["O", 0.4527, 0.2759, 0.8507], ["Zn", 0.9512, 0.0898, 0.8844], ["O", 0.545, 0.5347, 0.8092], ["O", 0.3473, 0.0317, 0.6602], ["O", 0.0008, 0.0131, 0.9651], ["Zn", 0.0071, 0.0252, 0.728], ["O", 0.8481, 0.917, 0.9076], ["Zn", 0.2081, 0.6916, 0.6965], ["Zn", 0.168, 0.0151, 0.6394], ["O", 0.857, 0.8473, 0.7121], ["Zn", 0.3182, 0.7827, 0.9112], ["Zn", 0.4931, 0.3443, 0.9466], ["Zn", 0.3593, 0.4814, 0.7913], ["Hf", 0.8336, 0.8533, 0.6404], ["Zn", 0.4435, 0.6011, 0.8815], ["O", 0.501, 0.3446, 0.6575], ["O", 0.0422, 0.4844, 0.8559], ["Zn", 0.1652, 0.5072, 0.9487], ["Zn", 0.3278, 0.0035, 0.9467], ["O", 0.9842, 0.3552, 0.6616], ["O", 0.3401, 0.6351, 0.8119], ["Zn", 0.7968, 0.2984, 0.8709], ["Zn", 0.5436, 0.0649, 0.7036], ["Zn", 0.3794, 0.215, 0.6897], ["O", 0.2938, 0.3544, 0.7597], ["O", 0.6906, 0.0433, 0.7299], ["Zn", 0.0372, 0.5666, 0.7428]]}, "structure_after_r2scan": {"lattice_angstrom": [[9.228, 5.328, 0.0], [-9.228, 5.328, 0.0], [0.0, 0.0, 47.471]], "sites_fractional": [["Si", 0.001, 0.5007, 0.5769], ["Si", 0.1674, 0.8337, 0.5773], ["Si", 0.9981, 0.9977, 0.5778], ["Si", 0.1657, 0.3339, 0.5773], ["Si", 0.3343, 0.6687, 0.5771], ["Si", 0.3315, 0.166, 0.5768], ["Si", 0.4992, 0.499, 0.577], ["Si", 0.667, 0.8325, 0.5769], ["Si", 0.4996, 0.0013, 0.5772], ["Si", 0.6673, 0.3324, 0.5778], ["Si", 0.8317, 0.665, 0.5775], ["Si", 0.8291, 0.1616, 0.5782], ["C", 0.1671, 0.6671, 0.5641], ["C", 0.3328, 0.0001, 0.564], ["C", 0.1644, 0.1659, 0.5644], ["C", 0.333, 0.5008, 0.5641], ["C", 0.5011, 0.8349, 0.5643], ["C", 0.5005, 0.3326, 0.5644], ["C", 0.6659, 0.6655, 0.5641], ["C", 0.833, 0.9989, 0.5643], ["C", 0.666, 0.1663, 0.5643], ["C", 0.8331, 0.4995, 0.5645], ["C", 0.9996, 0.8319, 0.5645], ["C", 0.9974, 0.3312, 0.5649], ["Si", 0.1667, 0.6667, 0.5243], ["Si", 0.3332, 1.0, 0.5243], ["Si", 0.1658, 0.1663, 0.5245], ["Si", 0.3333, 0.5002, 0.5243], ["Si", 0.5003, 0.8337, 0.5243], ["Si", 0.5003, 0.3331, 0.5244], ["Si", 0.6665, 0.6663, 0.5243], ["Si", 0.8334, 1.0, 0.5244], ["Si", 0.6665, 0.1666, 0.5244], ["Si", 0.8331, 0.4998, 0.5244], ["Si", 0.9999, 0.8329, 0.5245], ["Si", 0.9992, 0.3325, 0.5246], ["C", 0.1667, 0.5, 0.5111], ["C", 0.3333, 0.8333, 0.5111], ["C", 0.1667, 1.0, 0.5111], ["C", 0.3333, 0.3333, 0.5111], ["C", 0.5, 0.6667, 0.5111], ["C", 0.5, 0.1667, 0.5111], ["C", 0.6667, 0.5, 0.5111], ["C", 0.8333, 0.8333, 0.5111], ["C", 0.6667, 1.0, 0.5111], ["C", 0.8333, 0.3333, 0.5111], ["C", 0.0, 0.6667, 0.5111], ["C", 0.0, 0.1667, 0.5111], ["Si", 0.1667, 0.5, 0.4712], ["Si", 0.3333, 0.8333, 0.4712], ["Si", 0.1667, 1.0, 0.4712], ["Si", 0.3333, 0.3333, 0.4712], ["Si", 0.5, 0.6667, 0.4712], ["Si", 0.5, 0.1667, 0.4712], ["Si", 0.6667, 0.5, 0.4712], ["Si", 0.8333, 0.8333, 0.4712], ["Si", 0.6667, 1.0, 0.4712], ["Si", 0.8333, 0.3333, 0.4712], ["Si", 0.0, 0.6667, 0.4712], ["Si", 0.0, 0.1667, 0.4712], ["C", 0.1667, 0.6667, 0.4579], ["C", 0.3333, 0.0, 0.4579], ["C", 0.1667, 0.1667, 0.4579], ["C", 0.3333, 0.5, 0.4579], ["C", 0.5, 0.8333, 0.4579], ["C", 0.5, 0.3333, 0.4579], ["C", 0.6667, 0.6667, 0.4579], ["C", 0.8333, 0.0, 0.4579], ["C", 0.6667, 0.1667, 0.4579], ["C", 0.8333, 0.5, 0.4579], ["C", 0.0, 0.8333, 0.4579], ["C", 0.0, 0.3333, 0.4579], ["Si", 0.1667, 0.6667, 0.4182], ["Si", 0.3333, 0.0, 0.4182], ["Si", 0.1667, 0.1667, 0.4182], ["Si", 0.3333, 0.5, 0.4182], ["Si", 0.5, 0.8333, 0.4182], ["Si", 0.5, 0.3333, 0.4182], ["Si", 0.6667, 0.6667, 0.4182], ["Si", 0.8333, 0.0, 0.4182], ["Si", 0.6667, 0.1667, 0.4182], ["Si", 0.8333, 0.5, 0.4182], ["Si", 0.0, 0.8333, 0.4182], ["Si", 0.0, 0.3333, 0.4182], ["C", 1.0, 0.5, 0.405], ["C", 0.1667, 0.8333, 0.405], ["C", 0.0, 0.0, 0.405], ["C", 0.1667, 0.3333, 0.405], ["C", 0.3333, 0.6667, 0.405], ["C", 0.3333, 0.1667, 0.405], ["C", 0.5, 0.5, 0.405], ["C", 0.6667, 0.8333, 0.405], ["C", 0.5, 1.0, 0.405], ["C", 0.6667, 0.3333, 0.405], ["C", 0.8333, 0.6667, 0.405], ["C", 0.8333, 0.1667, 0.405], ["Si", 1.0, 0.5, 0.3651], ["Si", 0.1667, 0.8333, 0.3651], ["Si", 0.0, 0.0, 0.3651], ["Si", 0.1667, 0.3333, 0.3651], ["Si", 0.3333, 0.6667, 0.3651], ["Si", 0.3333, 0.1667, 0.3651], ["Si", 0.5, 0.5, 0.3651], ["Si", 0.6667, 0.8333, 0.3651], ["Si", 0.5, 1.0, 0.3651], ["Si", 0.6667, 0.3333, 0.3651], ["Si", 0.8333, 0.6667, 0.3651], ["Si", 0.8333, 0.1667, 0.3651], ["C", 0.1667, 0.6667, 0.3518], ["C", 0.3333, 0.0, 0.3518], ["C", 0.1667, 0.1667, 0.3518], ["C", 0.3333, 0.5, 0.3518], ["C", 0.5, 0.8333, 0.3518], ["C", 0.5, 0.3333, 0.3518], ["C", 0.6667, 0.6667, 0.3518], ["C", 0.8333, 0.0, 0.3518], ["C", 0.6667, 0.1667, 0.3518], ["C", 0.8333, 0.5, 0.3518], ["C", 0.0, 0.8333, 0.3518], ["C", 0.0, 0.3333, 0.3518], ["H", 0.1667, 0.6667, 0.3293], ["H", 0.3333, 0.0, 0.3293], ["H", 0.1667, 0.1667, 0.3293], ["H", 0.3333, 0.5, 0.3293], ["H", 0.5, 0.8333, 0.3293], ["H", 0.5, 0.3333, 0.3293], ["H", 0.6667, 0.6667, 0.3293], ["H", 0.8333, 0.0, 0.3293], ["H", 0.6667, 0.1667, 0.3293], ["H", 0.8333, 0.5, 0.3293], ["H", 0.0, 0.8333, 0.3293], ["H", 0.0, 0.3333, 0.3293], ["Si", 0.997, 0.4961, 0.0013], ["Si", 0.166, 0.8315, 0.9998], ["Si", 0.0011, 0.0007, 1.0], ["Si", 0.169, 0.3352, 0.0007], ["Si", 0.3338, 0.6687, 0.0007], ["Si", 0.3318, 0.1649, 0.9997], ["Si", 0.5003, 0.5009, 0.9994], ["Si", 0.6683, 0.834, 0.9999], ["Si", 0.5018, 0.0012, 0.9991], ["Si", 0.6654, 0.333, 0.9991], ["Si", 0.8351, 0.667, 0.9986], ["Si", 0.8334, 0.1664, 0.0001], ["C", 0.1654, 0.6655, 0.0134], ["C", 0.3332, 0.9986, 0.0127], ["C", 0.1673, 0.1671, 0.013], ["C", 0.3351, 0.5019, 0.0133], ["C", 0.5016, 0.835, 0.0128], ["C", 0.499, 0.3333, 0.0125], ["C", 0.6682, 0.6665, 0.0125], ["C", 0.834, 0.0002, 0.0132], ["C", 0.6673, 0.1676, 0.0128], ["C", 0.8315, 0.4997, 0.0127], ["C", 0.0003, 0.8333, 0.0127], ["C", 0.0003, 0.3318, 0.0137], ["Si", 0.1665, 0.6666, 0.0531], ["Si", 0.3332, 0.9995, 0.0527], ["Si", 0.1667, 0.1666, 0.0529], ["Si", 0.3338, 0.5002, 0.053], ["Si", 0.5004, 0.8339, 0.0528], ["Si", 0.4998, 0.3334, 0.0526], ["Si", 0.6672, 0.6664, 0.0526], ["Si", 0.8333, 0.9999, 0.0529], ["Si", 0.6667, 0.1668, 0.0527], ["Si", 0.8325, 0.5, 0.0527], ["Si", 0.9998, 0.8331, 0.0527], ["Si", 0.9999, 0.3327, 0.0532], ["C", 0.1667, 0.5, 0.0662], ["C", 0.3333, 0.8333, 0.0662], ["C", 0.1667, 1.0, 0.0662], ["C", 0.3333, 0.3333, 0.0662], ["C", 0.5, 0.6667, 0.0662], ["C", 0.5, 0.1667, 0.0662], ["C", 0.6667, 0.5, 0.0662], ["C", 0.8333, 0.8333, 0.0662], ["C", 0.6667, 1.0, 0.0662], ["C", 0.8333, 0.3333, 0.0662], ["C", 0.0, 0.6667, 0.0662], ["C", 0.0, 0.1667, 0.0662], ["Si", 0.1667, 0.5, 0.1061], ["Si", 0.3333, 0.8333, 0.1061], ["Si", 0.1667, 1.0, 0.1061], ["Si", 0.3333, 0.3333, 0.1061], ["Si", 0.5, 0.6667, 0.1061], ["Si", 0.5, 0.1667, 0.1061], ["Si", 0.6667, 0.5, 0.1061], ["Si", 0.8333, 0.8333, 0.1061], ["Si", 0.6667, 1.0, 0.1061], ["Si", 0.8333, 0.3333, 0.1061], ["Si", 0.0, 0.6667, 0.1061], ["Si", 0.0, 0.1667, 0.1061], ["C", 0.1667, 0.6667, 0.1194], ["C", 0.3333, 0.0, 0.1194], ["C", 0.1667, 0.1667, 0.1194], ["C", 0.3333, 0.5, 0.1194], ["C", 0.5, 0.8333, 0.1194], ["C", 0.5, 0.3333, 0.1194], ["C", 0.6667, 0.6667, 0.1194], ["C", 0.8333, 0.0, 0.1194], ["C", 0.6667, 0.1667, 0.1194], ["C", 0.8333, 0.5, 0.1194], ["C", 0.0, 0.8333, 0.1194], ["C", 0.0, 0.3333, 0.1194], ["Si", 0.1667, 0.6667, 0.1591], ["Si", 0.3333, 0.0, 0.1591], ["Si", 0.1667, 0.1667, 0.1591], ["Si", 0.3333, 0.5, 0.1591], ["Si", 0.5, 0.8333, 0.1591], ["Si", 0.5, 0.3333, 0.1591], ["Si", 0.6667, 0.6667, 0.1591], ["Si", 0.8333, 0.0, 0.1591], ["Si", 0.6667, 0.1667, 0.1591], ["Si", 0.8333, 0.5, 0.1591], ["Si", 0.0, 0.8333, 0.1591], ["Si", 0.0, 0.3333, 0.1591], ["C", 1.0, 0.5, 0.1723], ["C", 0.1667, 0.8333, 0.1723], ["C", 0.0, 0.0, 0.1723], ["C", 0.1667, 0.3333, 0.1723], ["C", 0.3333, 0.6667, 0.1723], ["C", 0.3333, 0.1667, 0.1723], ["C", 0.5, 0.5, 0.1723], ["C", 0.6667, 0.8333, 0.1723], ["C", 0.5, 1.0, 0.1723], ["C", 0.6667, 0.3333, 0.1723], ["C", 0.8333, 0.6667, 0.1723], ["C", 0.8333, 0.1667, 0.1723], ["Si", 1.0, 0.5, 0.2122], ["Si", 0.1667, 0.8333, 0.2122], ["Si", 0.0, 0.0, 0.2122], ["Si", 0.1667, 0.3333, 0.2122], ["Si", 0.3333, 0.6667, 0.2122], ["Si", 0.3333, 0.1667, 0.2122], ["Si", 0.5, 0.5, 0.2122], ["Si", 0.6667, 0.8333, 0.2122], ["Si", 0.5, 1.0, 0.2122], ["Si", 0.6667, 0.3333, 0.2122], ["Si", 0.8333, 0.6667, 0.2122], ["Si", 0.8333, 0.1667, 0.2122], ["C", 0.1667, 0.6667, 0.2254], ["C", 0.3333, 0.0, 0.2254], ["C", 0.1667, 0.1667, 0.2254], ["C", 0.3333, 0.5, 0.2254], ["C", 0.5, 0.8333, 0.2254], ["C", 0.5, 0.3333, 0.2254], ["C", 0.6667, 0.6667, 0.2254], ["C", 0.8333, 0.0, 0.2254], ["C", 0.6667, 0.1667, 0.2254], ["C", 0.8333, 0.5, 0.2254], ["C", 0.0, 0.8333, 0.2254], ["C", 0.0, 0.3333, 0.2254], ["H", 0.1667, 0.6667, 0.248], ["H", 0.3333, 0.0, 0.248], ["H", 0.1667, 0.1667, 0.248], ["H", 0.3333, 0.5, 0.248], ["H", 0.5, 0.8333, 0.248], ["H", 0.5, 0.3333, 0.248], ["H", 0.6667, 0.6667, 0.248], ["H", 0.8333, 0.0, 0.248], ["H", 0.6667, 0.1667, 0.248], ["H", 0.8333, 0.5, 0.248], ["H", 0.0, 0.8333, 0.248], ["H", 0.0, 0.3333, 0.248], ["O", 0.1657, 0.8266, 0.9647], ["Zn", 0.4077, 0.0326, 0.7617], ["Hf", 0.1568, 0.1083, 0.7826], ["Zn", 0.4871, 0.547, 0.689], ["O", 0.4268, 0.2631, 0.9086], ["Zn", 0.7806, 0.744, 0.8801], ["Zn", 0.5996, 0.441, 0.8468], ["O", 0.4107, 0.8452, 0.7708], ["O", 0.6075, 0.6277, 0.8591], ["Zn", 0.7001, 0.8693, 0.7014], ["Zn", 0.0049, 0.1698, 0.6722], ["Zn", 0.9926, 0.7427, 0.7893], ["O", 0.1342, 0.0642, 0.8706], ["Hf", 0.3257, 0.3291, 0.6382], ["O", 0.6572, 0.6593, 0.6604], ["Zn", 0.1547, 0.484, 0.64], ["Zn", 0.8433, 0.9067, 0.7929], ["O", 0.1471, 0.7496, 0.8297], ["O", 0.5383, 0.0526, 0.8499], ["O", 0.0299, 0.9311, 0.8086], ["O", 0.4465, 0.6901, 0.9099], ["O", 0.3267, 0.1684, 0.6114], ["O", 0.3476, 0.9516, 0.9072], ["O", 0.1268, 0.5864, 0.9159], ["O", 0.6171, 0.1502, 0.7818], ["O", 0.5, 0.5026, 0.9644], ["Zn", 0.6785, 0.0012, 0.8393], ["Zn", 0.5262, 0.1746, 0.6397], ["O", 0.6571, 0.1582, 0.6711], ["O", 0.8612, 0.3341, 0.7298], ["Zn", 0.8394, 0.84, 0.9458], ["Zn", 0.2629, 0.223, 0.846], ["O", 0.1691, 0.3392, 0.9659], ["O", 0.3356, 0.0995, 0.7932], ["O", 0.5118, 0.8458, 0.6594], ["O", 0.673, 0.829, 0.6117], ["O", 0.8477, 0.6742, 0.9633], ["Zn", 0.1091, 0.4212, 0.8933], ["Zn", 0.903, 0.6856, 0.6903], ["O", 0.0623, 0.2322, 0.91], ["O", 0.3758, 0.3537, 0.7056], ["Zn", 0.544, 0.6751, 0.821], ["O", 0.1804, 0.1624, 0.6617], ["O", 0.3318, 0.1607, 0.965], ["Zn", 0.0944, 0.897, 0.8466], ["O", 0.0307, 0.1714, 0.7131], ["Zn", 0.503, 0.6755, 0.9474], ["O", 0.6664, 0.1913, 0.9049], ["O", 0.9937, 0.8204, 0.6577], ["O", 0.5473, 0.6836, 0.7208], ["O", 0.6503, 0.4532, 0.7494], ["O", 0.816, 0.1523, 0.6127], ["Zn", 0.1755, 0.426, 0.8353], ["O", 0.1566, 0.988, 0.7475], ["O", 0.1107, 0.6842, 0.7688], ["O", 0.8357, 0.5069, 0.6651], ["O", 0.1755, 0.8362, 0.6122], ["Zn", 0.4989, 0.673, 0.6356], ["Zn", 0.6806, 0.2826, 0.7492], ["O", 0.8204, 0.9791, 0.6665], ["O", 0.1818, 0.2641, 0.814], ["O", 0.1748, 0.3414, 0.6119], ["O", 0.347, 0.8436, 0.7131], ["Zn", 0.8509, 0.3297, 0.6317], ["O", 0.0044, 0.5034, 0.6118], ["O", 0.8342, 0.1667, 0.9652], ["Zn", 0.6211, 0.9697, 0.7723], ["Zn", 0.4961, 0.1381, 0.8174], ["O", 0.2699, 0.3981, 0.8711], ["Zn", 0.2069, 0.351, 0.7231], ["O", 0.5042, 0.0091, 0.9644], ["Zn", 0.003, 0.171, 0.9483], ["Zn", 0.8763, 0.1581, 0.7374], ["Zn", 0.7002, 0.5233, 0.7882], ["Zn", 0.0077, 0.6519, 0.947], ["O", 0.9892, 0.9829, 0.6124], ["O", 0.3392, 0.5039, 0.6586], ["Zn", 0.8317, 0.3443, 0.6873], ["Zn", 0.7061, 0.6627, 0.7391], ["Zn", 0.6873, 0.025, 0.6443], ["O", 0.8276, 0.6634, 0.6125], ["O", 0.933, 0.725, 0.8647], ["O", 0.6607, 0.8785, 0.8083], ["O", 0.2115, 0.5337, 0.7272], ["Hf", 0.345, 0.847, 0.6411], ["O", 0.3341, 0.6689, 0.966], ["O", 0.8038, 0.7288, 0.7748], ["O", 0.9505, 0.0697, 0.7666], ["O", 0.4953, 0.4947, 0.6117], ["O", 0.6569, 0.3272, 0.9643], ["O", 0.0335, 0.6607, 0.7135], ["O", 0.7562, 0.4122, 0.8602], ["Zn", 0.4502, 0.3241, 0.7404], ["O", 0.3394, 0.6806, 0.6118], ["O", 0.4792, 0.1557, 0.7266], ["Zn", 0.2386, 0.229, 0.9012], ["Zn", 0.1774, 0.8264, 0.7355], ["O", 0.8454, 0.1183, 0.8601], ["Zn", 0.3995, 0.7231, 0.7374], ["O", 0.6756, 0.3322, 0.6131], ["Hf", 0.9524, 0.573, 0.8446], ["O", 0.9929, 0.4894, 0.9669], ["O", 0.4946, 0.0025, 0.6121], ["Zn", 0.6782, 0.1715, 0.9454], ["O", 0.1757, 0.6661, 0.6571], ["Hf", 0.4829, 0.1311, 0.8858], ["Zn", 0.2597, 0.7259, 0.7991], ["O", 0.8662, 0.5438, 0.8073], ["Zn", 0.6737, 0.4927, 0.6413], ["O", 0.6711, 0.8302, 0.9653], ["Zn", 0.9983, 0.6544, 0.6372], ["O", 0.4479, 0.2378, 0.8503], ["Zn", 0.9475, 0.0572, 0.8844], ["O", 0.5347, 0.4908, 0.8096], ["O", 0.3418, 0.0137, 0.6613], ["O", 0.9998, 0.0041, 0.9653], ["Zn", 0.9955, 0.9837, 0.728], ["O", 0.8391, 0.8852, 0.9071], ["Zn", 0.1971, 0.6494, 0.6959], ["Zn", 0.1619, 0.9964, 0.6384], ["O", 0.8449, 0.8064, 0.7124], ["Zn", 0.3153, 0.7613, 0.9112], ["Zn", 0.4931, 0.3346, 0.9467], ["Zn", 0.3469, 0.4326, 0.7921], ["Hf", 0.8294, 0.8334, 0.6401], ["Zn", 0.4403, 0.5688, 0.8819], ["O", 0.4954, 0.3258, 0.6574], ["O", 0.0309, 0.44, 0.8571], ["Zn", 0.1656, 0.5028, 0.9498], ["Zn", 0.3277, 0.994, 0.9471], ["O", 0.9811, 0.3345, 0.6625], ["O", 0.3277, 0.5873, 0.8122], ["Zn", 0.8014, 0.2638, 0.871], ["Zn", 0.5292, 0.0233, 0.7024], ["Zn", 0.3692, 0.1806, 0.6881], ["O", 0.2808, 0.3074, 0.7603], ["O", 0.6762, 0.9988, 0.73], ["Zn", 0.0236, 0.5213, 0.7425]]}, "definitions": "The barrier for holes is the channel's valence edge less the insulator's, and that for electrons is the insulator's conduction edge less the channel's. By our own rule, the glass's valence edge passes over one filled level for every 20 anions, which in oxides usually puts it 0.2 to 0.7 eV under the highest, and with nitrogen can put it further. Its conduction edge passes over up to as many empty levels that are spread over fewer than ten atoms.", "run_times": ["r²SCAN and HSE06 on the channel's crystal (8 atoms): 8 s on 16 vCPUs (Intel Xeon).", "melt, quench and vibrations of the glass with PET-MAD, 6 runs (134 atoms): 1,139 to 3,505 s each on 4 vCPUs (AMD EPYC, Intel Xeon).", "r²SCAN relaxation of the glass in the DFT code, 6 runs (134 atoms): 157 to 312 s each on 16 vCPUs (AMD EPYC, Intel Xeon).", "levels of the glass in the DFT code, once with HSE06 and twice with dielectric-dependent PBE0, 6 runs (134 atoms): 590 to 1,061 s each on 16 vCPUs (AMD EPYC, Intel Xeon).", "melt and quench of the insulator on the channel with PET-MAD, 10 runs (306 atoms): 820 to 2,465 s each on 16 vCPUs (AMD EPYC, Intel Xeon).", "r²SCAN relaxation of the stack in the DFT code, 10 runs (402 atoms): 261 to 783 s each on 16 vCPUs (AMD EPYC, Intel Xeon)."]}